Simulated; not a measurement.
{"formula": "AuZn3Ga", "space_group": "P2_1", "property": "plasma frequency and Fermi velocity", "method": {"name": "r²SCAN", "program": "The DFT code and BoltzTraP2 26.3.1", "known_error": "In our tests on 28 metals, its plasma frequencies missed the measured ones by 13% in the median and were mostly too high, most of all in the magnets Fe and FeSn, at 1.7 and 2.6 times the measured."}, "notes": ["BoltzTraP2 interpolated the bands from 930 irreducible k-points. The sums over the Fermi surface are at 300 K, without spin–orbit coupling. The plasma frequency is Drude's, unscreened. All electrons are taken to have one mean free path λ, which isn't calculated. Correlations that make electrons heavier are left out."], "structure": {"cell": {"a": 4.301, "b": 4.889, "c": 7.756, "beta": 100.47}, "sites": [["Au", "2a", 0.1098, 0, 0.268], ["Zn", "2a", 0.0493, 0.4999, 0.1006], ["Zn", "2a", 0.3164, 0.2911, 0.5532], ["Zn", "2a", 0.4586, 0.305, 0.912], ["Ga", "2a", 0.3647, 0.8204, 0.7052]], "relaxed_in": "r²SCAN", "starting_structure": "a calculated one from the Alexandria database"}, "values": {"plasma_frequency_eV": 6.72, "rms_fermi_velocity_1e5_m_per_s": 10.4, "resistivity_times_mean_free_path_1e-16_ohm_m2": 12.0, "lowest_plasma_frequency_eV": 5.89, "highest_plasma_frequency_eV": 7.64, "resistivity_times_mean_free_path_along_best_axis_1e-16_ohm_m2": 9.41, "resistivity_times_mean_free_path_along_worst_axis_1e-16_ohm_m2": 15.5}, "ground_state": {"method": "r²SCAN", "program": "dft", "energy_above_hull_meV_per_atom": 92, "magnetic_order": "none"}, "notes_on_the_results": {"notes": ["The plasma frequency is 7.64 eV at 20° from the normal to the bc plane, 6.51 along b and 5.89 at 20° from c, with a root mean square of 6.72. On their own k-mesh, these sums have 0.26 states per eV and atom at the Fermi level.", "The resistivity times λ is 9.41 × 10⁻¹⁶ Ω m² at 24° from the normal to the bc plane, 12.7 along b and 15.5 at 3° from [10−1], with a harmonic mean of 12.0."]}, "run_times": {"this_property": ["r²SCAN single point with band energies, 5 runs (10 atoms, 256 k-points): from 16 s (bands at 135 k-points) to 37 s (bands at 930 k-points) on 16 vCPUs (AMD EPYC), summing to 2.3 min.", "BoltzTraP2, band interpolation and Boltzmann transport, 3 runs (10 atoms, 6 bands): from 10 s (135 irreducible k-points) to 14 s (930 irreducible k-points) on 4 vCPUs (AMD EPYC), summing to 34 s.", "Together these used 39 vCPU-minutes."]}}